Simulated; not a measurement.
{"formula": "Ni7PdPt3", "space_group": "P1", "property": "magnetic ground state among collinear orders", "method": {"name": "r²SCAN", "program": "dft", "known_error": "On metals of V to Ni other than oxides and halides in our tests, it told rightly whether a magnet has a net moment or is an antiferromagnet in 82 of 96, made strong magnets' net moments 14% too large on average, and gave moments to 13 of 22 that have no magnetic order. Its competing phases and elements may have used any of our builds. Put on one zero, their energies agreed within 0.13 meV per atom in nine of ten, but about one magnetic run in fifty ended in another state."}, "notes": ["The moments are spins alone, and a site's is that within a sphere whose radius is about 0.4 of its atom's shortest bond.", "A label such as Ni1 counts that element's sites, in the structure's order.", "The values with spin–orbit coupling rest on a further run, with no atom moved and the spins started along c. All the others leave it out.", "Moments that are too large can reverse the polarisation's sign, as they do in iron.", "In our tests r²SCAN made most magnetic metals' net moments too large, a few by over half. A weak moment can be several times too large, and even a large one may not be real."], "caution": "Some of these results are doubtful; see the notes after them.", "values": {"magnetic_order": "ferromagnetic", "kind_of_order_is_decided_in_this_method": true, "net_moment_μB_per_formula_unit": 7.19, "magnetisation_T": 0.61, "site_moments_μB": {"Ni1": 0.91, "Ni2": 0.89, "Ni3": 0.92, "Ni4": 0.92, "Ni5": 0.9, "Ni6": 0.93, "Ni7": 0.92, "Pd": 0.28, "Pt1": 0.36, "Pt2": 0.36, "Pt3": 0.37}, "spin_polarisation_at_fermi_level_percent": -73, "with_spin_orbit": {"sizes_of_spin_moments_μB": {"Ni": 0.89, "Pd": 0.27, "Pt": 0.35}, "net_spin_moment_μB_per_formula_unit": 6.97}, "without_it_on_the_same_k_points": {"sizes_of_spin_moments_μB": {"Ni": 0.91, "Pd": 0.27, "Pt": 0.36}, "net_spin_moment_μB_per_formula_unit": 7.1}, "list_of_orders": [{"order": "parallel spins", "energy_meV_per_magnetic_atom": 0}, {"order": "no moments", "energy_meV_per_magnetic_atom": 151}]}, "structure": {"cell": {"a": 4.478, "b": 5.787, "c": 5.847, "alpha": 107.29, "beta": 104.66, "gamma": 96.64}, "sites": [["Ni", "1a", 0, 0, 0], ["Ni", "1a", 0.0905, 0.8199, 0.3632], ["Ni", "1a", 0.1856, 0.6386, 0.7267], ["Ni", "1a", 0.3609, 0.2744, 0.4611], ["Ni", "1a", 0.4562, 0.0922, 0.8146], ["Ni", "1a", 0.7319, 0.5489, 0.9144], ["Ni", "1a", 0.8283, 0.366, 0.2763], ["Pd", "1a", 0.2763, 0.4492, 0.0947], ["Pt", "1a", 0.5417, 0.9179, 0.1693], ["Pt", "1a", 0.6415, 0.7239, 0.5553], ["Pt", "1a", 0.9122, 0.192, 0.6376]], "relaxed_in": "r²SCAN", "starting_structure": "a calculated one from the Alexandria database"}, "ground_state": {"method": "r²SCAN", "program": "dft", "energy_above_hull_meV_per_atom": 34}, "notes_on_the_results": {"notes": ["By their coarse meshes of k-points, the list's energies can be several meV off.", "The polarisation is averaged over about 0.1 eV, and is negative since it favours the minority spin.", "This is the lowest state found from 13 collinear starts. The list's distances and energies, per Ni, are from rougher runs with fewer k-points, on the structure relaxed from parallel spins. With the two compared states relaxed and with the full k-points, the best other state lies 147 meV per Ni higher."]}}